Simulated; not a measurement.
{"film": "amorphous sp²-bonded BN", "guest": "Mo", "charge": "+1", "method": "Plane-wave PAW DFT in our DFT code, at Γ, in fixed periodic cells with one added atom of the guest. Many starts were proposed by a learned potential, and r²SCAN found every structure here, with a cutoff of 330 eV, coarse grids and a held total spin. Energies are single points at those structures, with a free spin and the program's search for lower electronic states, in r²SCAN, r²SCAN+rVV10 and PBEsol at 570 eV, and in HSE06 and DD-PBE0 at 510 eV. (The cutoffs are smooth, and the program's warnings quote their upper ends, 10% higher.) Another method may prefer another site, spin or path than r²SCAN's. DD-PBE0 is PBE0 with 1/ε∞ of exact exchange, here 0.27. A full shell with a wide gap was tested for a magnetic state only in r²SCAN. There is no spin–orbit coupling, and no thermal or zero-point term. A cell's highest filled and lowest empty Kohn–Sham levels are given where they lie at the guest, shifted for its images, which can put them outside the gap.", "cells": "The film is modelled by 5 periodic cells, with no surface, which were chosen from 12 for a low energy and a wide gap. Each was built from chosen groups, with no dangling bond, by Wooten, Winer and Weaire's bond switching on our own rough springs, at a chosen 2.1 g/cm³, so its chemistry is assumed, and a deposited film has more defects. The learned potential PET-MAD-S 1.6 then relaxed each, with or without a brief anneal, and kept whichever of 20 or more local disturbances lowered it, and r²SCAN+rVV10 relaxed it to zero stress. This record uses 3 of them.", "check_against_measurements": "This film and charge haven't been checked. In the method's main check, which it missed, singly charged ions' barriers in SiO₂ and As₂Se₃ were about a quarter too low. Six looser comparisons were from 56% too low to 31% too high, and four disputed or doubtful measurements were missed by factors of 2 to 9.", "known_errors": "Cells' barriers scatter by a median 21% of their mean. A missed chain leaves a barrier too high, and a missed site too low. Searched twice as hard from another seed, 11 barriers under 2.8 eV moved by a mean of 7% (37% at worst). Higher ones are usually too high: 11 moved by a mean of 12% (39% at worst), mostly downwards. The RPA, at r²SCAN's structures, differed from 113 full shells' barriers by a mean of 4%, and VASP's r²SCAN from 14 barriers by 1%. In cells four times as large, 9 barriers at charge +1 moved by a mean of 1.4%, and 3 other saddles weren't found again. Real films have rarer and deeper traps, and other defects, than a few small cells do.", "film_alone": {"atoms_in_a_cell": {"B": 66, "N": 66}, "density_g_per_cm3": 2.14, "r²SCAN_permittivity_at_Γ_as_a_median_of_three_cells": {"static": 5.74, "optical": 3.69}, "gap_at_Γ_eV": {"r²SCAN": 2.53, "r²SCAN+rVV10": 2.5, "PBEsol": 1.99, "HSE06": 3.39, "DD-PBE0": 4.33}, "flaws_summed_over_these_cells": {"B with 4 bonds": 2}}, "definitions": "A cell's barrier is the highest top on the lowest chain of hops found that takes the guest from its lowest site to a site at least 10 Å away, and counts from the lowest site. The search, in r²SCAN, pulled the guest from the low sites in many directions, ran elastic bands between some of them, converged the saddles that mattered, and relaxed to both sides of each. The other methods were run only at the first site and r²SCAN's one or two highest tops, so they can miss their own highest. It's that atom's own barrier, with no field and no other defect. The charge is the whole cell's, and the barrier has no correction for its images. The film's strain energy is that of its atoms as they stand, with the guest taken away, over the untouched film. Its lasting change compares the last site with the first, each emptied and relaxed. Two of the film's atoms count as bonded up to 0.33 Å over their covalent radii's sum, unless both are Si, Ge, B or P and they share two or more N, O or C neighbours. A bond is listed as broken or made only if their distance also changes by over 0.5 Å, and a metal's contacts with metals, Si or Ge aren't listed.", "this_charge's_mean_energy_over_the_stablest_at_mid-gap_eV": {"HSE06": 0.15}, "methods_spread_percent_of_r²SCAN's": 6, "methods_agree_on_the_cells'_order": true, "by_cell": {"cell 1": {"search": "6 paths that a learned potential proposed, 933 pulls (198 of them drawing together atoms of the film that had lost a bond) and 18 bands met 393 sites and 57 converged saddles, in 57,417 force calls, of which the last 14,657 gained little or nothing.", "r²SCAN": {"lowest_site": {"film's_bonds_changed": {"broken": {"B–N": 5}, "made": {"B–N": 10}}, "neighbours_Å": "B 2.02, N 2.07, N 2.15, N 2.19, N 2.39", "guest's_Bader_charge_e": 1.44, "cell's_moment_μB": 1.0, "guest's_Hirshfeld_moment_μB": 0.93, "highest_filled_level": {"over_the_film's_valence_edge_eV": 0.23, "share_on_the_guest": 0.39}, "lowest_empty_level": {"over_the_film's_valence_edge_eV": 1.48, "share_on_the_guest": 0.61}, "film's_strain_energy_eV": 2.73, "atoms_within_3.6_Å_of_the_guest_xyz": "B -1.49 -0.24 1.35; N -1.56 0.99 -0.93; N 0.32 -2.13 0.06; N 0.17 -0.90 -1.98; N -0.54 0.52 2.18; B -0.89 -2.04 0.88; N 0.57 2.20 -0.72; B -1.00 2.28 -0.86; B 1.63 -0.71 -1.96; B 0.57 -2.40 -1.47; B 1.39 1.94 -1.98; B -0.55 -0.35 -3.09; N -2.91 -0.30 1.24; B -2.53 0.45 -1.86; B 0.26 -0.05 3.24; N 2.07 -2.02 -1.71; N 2.13 0.62 -2.54; B 1.33 -3.09 0.56; N -0.92 -2.55 2.30"}, "highest_top": {"distance_from_the_lowest_site_Å": 3.0, "film's_bonds_changed_since_then": {"broken": {"B–N": 9, "B–B": 1}, "made": {"B–N": 6}}, "neighbours_Å": "N 2.04, B 2.06, N 2.33, B 2.35, N 2.46", "guest's_Bader_charge_e": 1.18, "cell's_moment_μB": 1.0, "guest's_Hirshfeld_moment_μB": 0.71, "highest_filled_level": {"over_the_film's_valence_edge_eV": 0.29, "share_on_the_guest": 0.49}, "lowest_empty_level": {"over_the_film's_valence_edge_eV": 1.35, "share_on_the_guest": 0.55}, "film's_strain_energy_eV": 2.4}, "hops": [{"top_eV": 2.95, "top_is": "the highest point of a pull or a band, as no saddle converged", "neighbours_at_the_top_Å": "B 2.02, N 2.06, N 2.18, N 2.21, N 2.36, N 2.39", "next_site_eV": 0.96, "neighbours_there_Å": "B 2.03, N 2.06, N 2.16, N 2.18, N 2.42, N 2.42", "guest_moves_Å": 0.1, "film's_largest_move_Å": 1.5}, {"top_eV": 2.53, "top_is": "the highest point of a pull or a band, as no saddle converged", "neighbours_at_the_top_Å": "B 2.03, N 2.05, N 2.18, N 2.19, N 2.38, N 2.43", "next_site_eV": 1.01, "neighbours_there_Å": "B 2.03, N 2.04, N 2.16, N 2.16, N 2.43, N 2.46", "guest_moves_Å": 0.0, "film's_largest_move_Å": 0.9}, {"top_eV": 2.37, "neighbours_at_the_top_Å": "B 2.17, N 2.20, N 2.27, N 2.33, N 2.36, N 2.81", "next_site_eV": 1.11, "neighbours_there_Å": "N 2.19, B 2.25, N 2.27, B 2.30, N 2.37, N 2.48, B 2.54", "guest_moves_Å": 2.3, "film's_largest_move_Å": 1.1, "lesser_sites_passed": 3}, {"neighbours_at_the_top_Å": "N 2.04, B 2.06, N 2.33, B 2.35, N 2.46", "next_site_eV": 1.53, "guest_moves_Å": 5.3, "film's_largest_move_Å": 1.1, "lesser_sites_passed": 5}, {"top_eV": 2.99, "next_site_eV": 1.28, "guest_moves_Å": 2.1, "film's_largest_move_Å": 0.5, "lesser_sites_passed": 1}, {"top_eV": 3.06, "neighbours_at_the_top_Å": "N 2.18, B 2.23, B 2.37, N 2.56", "next_site_eV": 2.44, "neighbours_there_Å": "N 2.11, N 2.20, B 2.21, N 2.32, B 2.36, N 2.36, N 2.59", "guest_moves_Å": 4.1, "film's_largest_move_Å": 0.6, "lesser_sites_passed": 1}], "film's_bonds_changed_at_the_end": {"broken": {"B–N": 8}, "made": {"B–N": 8}}, "lasting_change_in_the_film_eV": -0.61}}, "cell 3": {"search": "7 paths that a learned potential proposed, 367 pulls (72 of them drawing together atoms of the film that had lost a bond) and 19 bands met 255 sites and 51 converged saddles, in 28,843 force calls, of which the last 4,530 gained little or nothing.", "r²SCAN": {"lowest_site": {"film's_bonds_changed": {"broken": {"B–N": 12}, "made": {"B–N": 16}}, "neighbours_Å": "B 2.11, N 2.13, B 2.20, N 2.24, N 2.24, N 2.47", "guest's_Bader_charge_e": 1.12, "cell's_moment_μB": 1.0, "guest's_Hirshfeld_moment_μB": 0.95, "highest_filled_level": {"over_the_film's_valence_edge_eV": -0.67, "share_on_the_guest": 0.49}, "lowest_empty_level": {"over_the_film's_valence_edge_eV": 1.33, "share_on_the_guest": 0.68}, "film's_strain_energy_eV": -7.87}, "highest_top": {"distance_from_the_lowest_site_Å": 6.8, "film's_bonds_changed_since_then": "none", "guest's_Bader_charge_e": 1.01, "cell's_moment_μB": 3.0, "guest's_Hirshfeld_moment_μB": 2.34, "highest_filled_level": {"over_the_film's_valence_edge_eV": 0.4, "share_on_the_guest": 0.57}, "film's_strain_energy_eV": -8.2}, "hops": [{"top_eV": 0.76, "neighbours_at_the_top_Å": "N 2.15, N 2.25, B 2.96", "next_site_eV": 0.01, "neighbours_there_Å": "N 2.09, N 2.16, N 2.17, B 2.18, N 2.61", "guest_moves_Å": 2.5, "film's_largest_move_Å": 0.3, "lesser_sites_passed": 1}, {"top_eV": 0.97, "top_is": "the highest point of a pull or a band, as no saddle converged", "neighbours_at_the_top_Å": "N 2.01, B 2.11, N 2.19, N 2.20", "next_site_eV": 0.26, "neighbours_there_Å": "N 1.99, N 2.08, B 2.09, N 2.10, B 2.20", "guest_moves_Å": 3.1, "film's_largest_move_Å": 0.5, "lesser_sites_passed": 2}, {"top_eV": 0.87, "neighbours_at_the_top_Å": "N 2.08, N 2.20, N 2.20, B 2.23, B 2.29, N 2.40", "next_site_eV": 0.43, "guest_moves_Å": 1.2, "film's_largest_move_Å": 0.4}, {"next_site_eV": 0.96, "guest_moves_Å": 2.5, "film's_largest_move_Å": 0.3, "lesser_sites_passed": 2}, {"top_eV": 1.23, "neighbours_at_the_top_Å": "N 2.19, B 2.20, N 2.36, N 2.49, N 2.62, N 2.78", "next_site_eV": 0.89, "guest_moves_Å": 1.5, "film's_largest_move_Å": 0.2, "lesser_sites_passed": 1}, {"top_eV": 1.47, "neighbours_at_the_top_Å": "B 2.25, N 2.25, N 2.26, B 2.33, N 2.36, N 2.76", "next_site_eV": 1.17, "neighbours_there_Å": "B 2.08, B 2.14, N 2.23, N 2.26, N 2.26, N 2.33, N 2.33", "guest_moves_Å": 1.8, "film's_largest_move_Å": 0.3, "lesser_sites_passed": 1}], "film's_bonds_changed_at_the_end": "none", "lasting_change_in_the_film_eV": 0.0}}}, "doubts": ["Some of these results are doubtful; see the notes after them."], "notes_on_the_results": {"doubts": ["In the single step over the highest top in cell 1, one of the film's atoms moves 1.0 Å, and the guest only 0.1 Å. That may be what frees the guest, or a lower chain may avoid it.", "In cell 2 the guest leaves the film damaged, so a lower way probably exists, which may be a collective one.", "In the single step over the highest top in cell 2, one of the film's atoms moves 1.0 Å, and the guest only 0.1 Å. That may be what frees the guest, or a lower chain may avoid it.", "At the highest top in cell 3, the state in r²SCAN, r²SCAN+rVV10, PBEsol, HSE06 and DD-PBE0 has a moment of about 3 μB, but the structure was found with 1.", "In cell 3 the single points put the barrier far from the search's own, so an electronic state probably differs."]}, "run_times": ["further relaxations at one charge, in r²SCAN at the searches' cutoff, in our DFT code, 3 runs (133 atoms): 1,461 to 3,902 s each on 16 vCPUs (AMD EPYC, Intel Xeon 6975P-C).", "a stretch of the search for hops, in r²SCAN at the searches' cutoff, in our DFT code, 7 runs (133 atoms): 3,690 to 10,001 s each on 16 vCPUs (AMD EPYC, AMD EPYC 9755, Intel Xeon).", "searches for saddles and their ends with a learned potential, and not DFT, 6 runs (133 atoms): 607 to 951 s each on one shared H100.", "saddles from proposed paths, in r²SCAN at the searches' cutoff, in our DFT code, 3 runs (133 atoms): 6,732 to 21,936 s each on 16 vCPUs (AMD EPYC, Intel Xeon).", "a stretch of the search for hops, in r²SCAN at the searches' cutoff, in our DFT code, 6 runs (133 atoms): 1,066 to 4,248 s each on one H100.", "single points in r²SCAN, with the search for lower states, in our DFT code, 12 runs (132 to 133 atoms): 101 to 1,547 s each on 8 vCPUs (AMD EPYC, AMD EPYC 9755, Intel Xeon).", "single points in r²SCAN, then r²SCAN+rVV10, then PBEsol, with the search for lower states, in our DFT code, 8 runs (133 atoms): 144 to 786 s each on 8 vCPUs (AMD EPYC, AMD EPYC 9755, Intel Xeon).", "single points in HSE06, then DD-PBE0, with the search for lower states, in our DFT code, 8 runs (133 atoms): 24 to 58 s each on one H100.", "relaxations of the film with the guest taken out, in r²SCAN at the searches' cutoff, in our DFT code, 3 runs (132 atoms): 352 to 1,490 s each on 4 vCPUs (AMD EPYC 9755, Intel Xeon).", "a stretch of the search for hops, in r²SCAN, in our DFT code, with no result as it stopped with an error: 2,315 s on one H100.", "bands that could complete a lower chain, in r²SCAN at the searches' cutoff, in our DFT code (133 atoms): 134 s on one H100."]}